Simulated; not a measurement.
{"formula": "Na2BaPbO4", "space_group": "I-42m", "property": "orbital make-up of the electronic states", "method": {"name": "r²SCAN, with Löwdin's projections of the states", "program": "our DFT code", "known_error": "In our tests on 61 crystals, our DFT code and VASP agreed within 0.05 eV on a centre and 1 point on a share nine times in ten, but another choice of orbitals often changes a share by 10 to 60% of itself, and typically moves a centre by 0.1 eV, or by 0.3 for an early metal's d and 0.7 for a metal's p."}, "notes": ["Our DFT code projects the states on free atoms' orbitals, made orthogonal by Löwdin's method, and our own script averages over energy, so counts and shares are approximate.", "A shell's centre is the mean energy of the middle 80% of its filled states, over all its element's atoms, and its marks are the means around their 10% and 90% points. Its count includes its share of the bonds, so a formally empty shell has one too.", "What a shell has below the lowest energy that is counted, as in the 2s bands of N, O and F, is left out, so its count can be short.", "Energies are from the valence-band top, and states are counted down to −12 eV, or −17 for Ba 5p and Pb 6s. A shell may have gaps between its marks, so its centre is a mean and needn't be a level. Weight in a distant band can pull a mark far out, and the centre too.", "The shares of the highest filled and the lowest empty state are means over any states that are degenerate with them. Those within 0.3 eV can differ, since a flatter band nearby can outweigh that state.", "The empty d shell of Ba is projected on for the shares, and not for the counts.", "The d shell of Ba is wide enough to take in part of the neighbours' states, so its weight in the filled states can be too high.", "These states are calculated without spin–orbit coupling, which would split Ba 5p and Pb 6p.", "The remaining notes are on the crystal's structure and ground state.", "The gap in r²SCAN is typically 20 to 30% too narrow, by our tests."], "caution": "Some of these results are doubtful; see the notes after them.", "values": {"filled_shells": {"Ba 5p": {"electrons_per_atom": 5.9, "centre_eV": -10.53, "lower_mark_eV": -10.7, "upper_mark_eV": -10.2}, "Pb 6s": {"electrons_per_atom": 1.0, "centre_eV": -5.98, "lower_mark_eV": -8.9, "upper_mark_eV": -5.8}, "Pb 6p": {"electrons_per_atom": 1.0, "centre_eV": -2.14, "lower_mark_eV": -2.6, "upper_mark_eV": -1.6}, "O 2p": {"electrons_per_atom": 5.1, "centre_eV": -0.95, "lower_mark_eV": -2.8, "upper_mark_eV": -0.3}}, "shares_within_0.3_eV_of_the_valence_band_top_percent": {"O 2p": 96, "Ba 5d": 1, "the rest": 4}, "shares_within_0.3_eV_of_the_conduction_band_bottom_percent": {"O 2p": 42, "Pb 6s": 15, "Ba 5d": 1, "the rest": 41}, "shares_of_the_highest_filled_state_percent": {"O 2p": 97, "the rest": 3}, "shares_of_the_lowest_empty_state_percent": {"O 2p": 38, "Pb 6s": 14, "the rest": 48}}, "structure": {"cell": {"a": 5.998, "c": 7.367}, "sites": [["Na", "4d", 0, 0.5, 0.25], ["Ba", "2a", 0, 0, 0], ["Pb", "2b", 0, 0, 0.5], ["O", "8i", 0.2064, 0.2064, 0.3472]], "relaxed_in": "r²SCAN", "starting_structure": "a calculated one from the Alexandria database"}, "ground_state": {"method": "r²SCAN", "program": "our DFT code", "energy_above_hull_meV_per_atom": 48, "magnetic_order": "none"}, "repeats": [{"of": "the analysis of the shells", "report": ["Our own script projected VASP's r²SCAN states of our DFT code's structure on free atoms' orbitals, made orthogonal by Löwdin's method, so counts and shares are approximate.", "Filled states per atom, of the shells that this analysis covers, with their centre, and in brackets their mean energies around the 10% and the 90% mark: Ba 5p, 5.9 electrons at −10.53 eV (−10.69 to −10.24); Pb 6s, 1.0 electrons at −5.99 eV (−8.18 to −5.83); Pb 6p, 1.0 electrons at −2.15 eV (−2.59 to −1.63); O 2p, 5.2 electrons at −0.95 eV (−2.85 to −0.27).", "Energies are from the valence-band top, and states are counted down to −12 eV, or −17 for Ba 5p and Pb 6s. A shell may have gaps between its marks, and a little weight in a distant band can pull either one far out.", "The highest energy at which Ba 5p holds most of the states is −10.35 eV, and the next band begins 4.00 eV above that."]}, {"of": "the analysis of the band edges", "report": ["Our own script projected VASP's r²SCAN states of our DFT code's structure on free atoms' orbitals, made orthogonal by Löwdin's method, so counts and shares are approximate.", "States within 0.3 eV of the valence-band top: 96% O 2p, 1% Ba 5d and 3% in other orbitals. The highest filled state itself is 97% O 2p and 3% in other orbitals.", "States within 0.3 eV of the conduction-band bottom: 42% O 2p, 16% Pb 6s, 1% Ba 5d and 41% in other orbitals. The lowest empty state itself is 38% O 2p, 14% Pb 6s and 48% in other orbitals.", "The analysis covers only Ba 5d, Pb 6s, Pb 6p and O 2p, so any other shell, such as the s of Na and Ba, counts among the other orbitals, however large its part."]}], "notes_on_the_results": {"notes": ["The highest energy at which Ba 5p holds most of the states is −10.33 eV, and the next band begins 3.95 eV above that.", "The rest of the states lies in shells that aren't named, such as most elements' outer s, or in no orbital, as between the atoms. At the conduction-band bottom it is so large that the named shells are a poor description. Most metals' empty p shells aren't projected on, so their neighbours' counts and shares take in part of that weight."]}, "run_times": {"this_property": ["Our DFT code, r²SCAN single point with density of states, 2 runs (8 atoms, 6×6×6 k-mesh, 13×13×13 k-mesh for the density of states): 10 to 25 s each on 16 vCPUs.", "Of these, the runs added for the analysis of the shells (methods run: r²SCAN) used 2.7 vCPU-minutes.", "Of these, the runs added for the analysis of the band edges (methods run: r²SCAN) used 6.7 vCPU-minutes.", "A calculation may also rest on runs that weren't added for it."]}}